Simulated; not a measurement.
{"formula": "Fe2PtAu", "space_group": "Pmmm", "property": "Mössbauer parameters", "of": {"nucleus": "197Au"}, "method": {"name": "r²SCAN", "program": "dft", "known_error": "Those of linear gold(I) were 11 to 38% too small, and those of square-planar gold(III) up to 1.9 mm/s off, most of all where the measured one is near zero. These runs use the DFT code's usual PAW data, as the ground state did."}, "notes": ["The hyperfine field rests on the calculated magnetic order, leaves out its orbital and dipolar parts, which can be as large, and isn't given as a value. It has hardly been tested at this nucleus, and may be several times off.", "Spin–orbit coupling is left out, which can move the gradients at and beside Pt and Au. In our tests it moved some heavy elements' by next to nothing, and Bi's in Bi₂Se₃ by over half.", "The gradients are those of the magnetic state, whose order, uneven filling of the orbitals or slight distortion can give a site a gradient or an asymmetry that the structure's symmetry forbids.", "The line was fitted to shifts from −1.47 to +2.45 mm/s, so one outside that range may be further off.", "The remaining notes are on the crystal's structure and ground state.", "r²SCAN puts the magnetic metals Cr, Fe and Co too low in energy beside many of their compounds, so one that has been made can seem unstable, most of all where that element is among its competing phases.", "r²SCAN can give a metal moments that are too large, or that the real one lacks, and can choose the wrong order."], "values": {"sites": {"Au": {"isomer_shift_mm_per_s": null, "quadrupole_splitting_mm_per_s": -0.91, "Vzz_1e21_V_per_m2": -8.26, "asymmetry": 0.51, "Vzz_axis": "along c (towards a neighbouring Pt)", "contact_hyperfine_field_T": null}}}, "structure": {"cell": {"a": 2.75, "b": 3.856, "c": 5.456}, "sites": [["Fe", "2q", 0, 0, 0.2319], ["Pt", "1f", 0.5, 0.5, 0], ["Au", "1h", 0.5, 0.5, 0.5]], "relaxed_in": "r²SCAN", "starting_structure": "a calculated one from the Alexandria database"}, "ground_state": {"method": "r²SCAN", "program": "dft", "energy_above_hull_meV_per_atom": 64, "magnetic_order": "ferromagnetic"}, "notes_on_the_results": {"notes": ["The parameters are for atoms at rest. Velocities are for the γ ray of 77.3 keV. The splitting has the sign of eQVzz, for the ground level's tabulated quadrupole moment Q of +547 mb (Stone, IAEA, INDC(NDS)-0833, 2021).", "At Au the isomer shift comes out as +2.47 mm/s.", "At Au the calculation gives a contact hyperfine field of −118.4 T, counted as positive along the crystal's net spin moment.", "By Löwdin's projections in the DFT code, Au's d orbitals hold 9.65 electrons, and dxy + dx²−y² − (dxz + dyz)/2 − dz² is +0.04, with z along the axis of Vzz. These counts move charge from anions to cations, so they compare only between sites with like neighbours, and to about 0.03 electron. A positive imbalance makes Vzz more positive, but uneven p orbitals, which aren't counted, often outweigh it.", "The isomer shift is against a source in Pt, from the density at the nucleus by a straight line that is fitted to the measured shifts of 12 sites. It misses those by nearly a fifth of their range, so the shift isn't given as a value."]}, "run_times": {"this_property": ["r²SCAN single point with electric field gradients (4 atoms, 17,052 k-points, spin-polarised): 96 s on 16 vCPUs (Intel Xeon).", "r²SCAN single point with electric field gradients on a coarser k-mesh as a check (4 atoms, 6,776 k-points, spin-polarised): 73 s on 16 vCPUs (Intel Xeon).", "r²SCAN single point (4 atoms, 3,564 k-points, spin-polarised): 46 s on 16 vCPUs (AMD EPYC).", "Together these used 57 vCPU-minutes."]}}